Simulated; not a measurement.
{"material": "amorphous SiO₂/largely crystalline HfO₂ with an oxide layer of 75% Al and 25% Gd", "family": "dipole layers between amorphous silica and largely crystalline hafnia", "design": {"dopant": "Al", "codopant": "Gd", "share": 25}, "added_cations_1e14_per_cm2": {"Al": 5.44, "Gd": 1.81}, "method": "Learned potentials made this structure. NEP89 quenched the two films, and PET-MAD relaxed them, and then, with every mass set to 25 u, melted the middle of the stack at 5000 K, held it at 3200 K for 4.5 ps, cooled it to 1400 K in 9 ps and then to 100 K, and relaxed it. r²SCAN in VASP at 420 eV (PAW, Γ point, dipole correction) then relaxed it for up to 12 steps, towards 0.12 eV/Å. Atoms tagged 0 stayed where the potentials put them, and those tagged 2 moved as one body. A threshold shift is the vacuum step of a blank, which is the same stack with a layer of HfO₂, less this stack's. The learned potential is poor for open 4f shells, so it melted Y in place of Gd, and only the DFT relaxation tells the two apart. There Gd is trivalent, with its 4f electrons held in the core, so their levels are left out of the gap. Our DFT code has no PAW file of Eu, Gd or Yb with 4f in the core, so VASP calculated these cells. The undoped ones are our DFT code's.", "check_against_measurements": "This method missed its check: for six elements, differences between mean shifts were 0.32 V off, where 0.25 was allowed and predicting no change gives 0.44. That supports a large change's direction, and not its size. The other quantities are unchecked. Measured with Al alone, in other stacks: +40 mV for each 10¹⁴/cm² (Suarez-Segovia et al., IEEE Electron Device Letters), and +0.12 V for 0.56 nm of its oxide (Zheng et al., IEEE Transactions on Electron Devices, 2022). Measured with Gd alone, in other stacks: about −0.35 V from a cap of unknown dose, though +0.11 V without the gate's silicon overlayer (Caraveo-Frescas et al., Applied Physics Letters, 2012).", "limits": "There is no silicon channel, gate metal or fixed charge, and the layer was put at the interface by hand. The potentials have no explicit long-range electrostatics. PET-MAD's energies favour large dipoles more than r²SCAN's do, so it probably exaggerates differences between layers. The slab's free faces can set its gap. The melt's height is fixed by an assumed volume for each oxide, which the added thickness mostly repeats.", "note": "This is one small glass. Its step scatters from glass to glass by 0.6 to 1.2 V, depending on the layer, so only the mean of many is a prediction. A state's shares are of its weight inside VASP's PAW spheres, and another division would give other shares.", "zero_of_the_shifts": "The blank only adds HfO₂ to HfO₂, which should shift nothing, yet its vacuum step lies 0.26 ± 0.05 V from that of the stack with no layer, for an unknown cause. So the zero of these shifts is unsure by about that much, and those from the blank were mostly more negative than the measured ones. This layer's mean shift is negative from the blank and positive from the stack with no layer, so the calculation doesn't show which way it moves a threshold.", "threshold_shift_of_all_cells_V": {"mean": -0.094, "standard_error": 0.076, "cells": 127, "mean_from_the_stack_with_no_layer": 0.171}, "r2SCAN": {"vacuum_step_hafnia_less_silica_eV": -1.863, "slab_gap_eV": 3.399, "highest_filled_state_shares": {"O": 0.94, "Si": 0.0, "Hf": 0.0, "Gd": 0.05, "Al": 0.01}, "lowest_empty_state_shares": {"O": 0.14, "Si": 0.0, "Hf": 0.86, "Gd": 0.0, "Al": 0.0}, "threshold_shift_V": -0.14, "largest_force_left_eV_per_angstrom": 0.101, "dopants": {"Al": {"effective_coordination_number": 4.07, "oxygen_bond_angstrom": 1.789, "share_of_its_oxygens_on_Si": 0.42, "share_of_its_oxygens_on_Hf": 0.47}, "Gd": {"effective_coordination_number": 4.08, "oxygen_bond_angstrom": 2.27, "share_of_its_oxygens_on_Si": 0.4, "share_of_its_oxygens_on_Hf": 0.3}}, "Si_O_Si_bridges": 42, "oxygens_on_one_Si": 13, "O_O_bonds": 0}, "structure_from_the_learned_potentials": {"cell_angstrom": [10.5, 10.5, 29.0], "elements": "O O Si O Si Si Si O O O O Si O O O O O O O Si O Si O Si O Si Si O O Si O Si O O O O O Si O O Si O Si Si O O Si O O O O Si Si O O O Si O Si O O O O O O O O Si O Si Si O Hf O O Hf O Hf O O Hf O Hf O O O O O Hf Hf O O Hf O O O O Hf O O Hf O O O O O O O Hf Hf O O O O Hf O Hf O Hf Hf O O Hf Hf Hf O O Hf O O Hf O Hf O O O O Hf O Hf O O O O O O O Gd O Al O O O Al Al O Al Al Al O O O Gd O", "tags": "01110001101101101001010101101101101111000100010111111011000110001001110122111111122221211221121121211211112212212122222112221121222221112211212111111111111111111111", "positions_angstrom": [[1.367, 3.552, 9.076], [8.912, 5.926, 13.906], [6.947, 4.765, 9.569], [5.159, 3.147, 11.576], [2.68, 0.043, 7.281], [1.785, 3.06, 7.579], [7.221, 2.867, 5.964], [10.271, 9.807, 14.182], [6.514, 9.079, 11.346], [1.906, 1.447, 7.512], [3.949, 8.504, 10.791], [1.117, 9.099, 13.581], [5.672, 4.278, 8.668], [0.745, 0.737, 11.157], [4.758, 5.534, 12.919], [3.459, 10.0, 8.627], [3.114, 2.168, 10.439], [0.466, 3.497, 6.654], [2.461, 7.602, 8.606], [2.956, 2.509, 16.784], [6.526, 1.433, 5.563], [2.283, 1.274, 13.986], [8.234, 2.994, 7.317], [7.537, 10.12, 10.61], [9.153, 5.465, 6.587], [4.746, 4.762, 11.549], [5.823, 1.562, 16.211], [6.089, 9.77, 6.797], [4.697, 0.403, 11.505], [4.957, 9.335, 11.802], [8.081, 5.749, 8.905], [0.158, 9.741, 10.882], [9.332, 2.261, 11.938], [5.876, 3.805, 6.177], [9.475, 8.053, 15.847], [3.439, 1.999, 13.122], [6.117, 5.484, 10.816], [2.259, 3.553, 10.427], [10.291, 7.312, 7.9], [7.688, 7.738, 7.375], [4.943, 3.433, 7.488], [6.401, 1.344, 17.784], [8.811, 6.591, 7.708], [9.366, 3.856, 6.434], [3.839, 0.305, 6.133], [0.807, 8.754, 12.015], [5.399, 0.698, 6.529], [1.143, 3.427, 11.578], [7.406, 3.513, 12.867], [9.048, 9.732, 11.018], [2.313, 10.195, 13.639], [0.382, 2.07, 12.034], [7.821, 2.623, 11.56], [5.242, 8.067, 8.587], [7.765, 3.556, 10.238], [0.832, 1.867, 13.573], [3.756, 8.474, 9.158], [8.5, 3.417, 5.045], [6.584, 8.789, 7.964], [1.596, 7.881, 14.563], [7.651, 9.207, 14.183], [1.533, 9.385, 6.984], [3.312, 3.668, 7.278], [7.314, 9.8, 9.013], [5.356, 10.47, 15.933], [0.505, 9.265, 9.377], [5.182, 1.82, 7.72], [8.969, 9.398, 15.087], [7.234, 1.153, 11.086], [4.142, 1.883, 11.664], [1.046, 8.33, 8.163], [8.607, 0.003, 16.221], [8.361, 9.479, 22.421], [4.863, 0.415, 23.948], [6.753, 9.321, 18.308], [1.316, 10.296, 18.414], [1.275, 8.757, 20.169], [4.775, 5.257, 18.692], [9.974, 9.315, 18.402], [5.059, 9.234, 20.3], [10.105, 2.548, 19.802], [10.109, 5.347, 22.139], [1.357, 4.228, 22.425], [3.111, 0.091, 22.136], [3.11, 5.338, 22.13], [1.488, 3.406, 16.705], [10.111, 0.096, 22.128], [6.927, 2.056, 15.213], [1.3, 4.999, 18.187], [6.611, 6.814, 23.521], [1.359, 0.413, 23.949], [10.351, 6.243, 18.92], [4.914, 10.284, 18.405], [1.356, 2.855, 23.899], [9.319, 3.618, 15.447], [2.884, 1.312, 17.929], [4.856, 2.857, 23.903], [8.315, 5.289, 18.699], [3.109, 2.813, 21.943], [8.31, 9.238, 20.308], [6.551, 2.589, 19.782], [8.358, 5.667, 23.955], [3.261, 3.712, 18.216], [6.518, 6.488, 18.232], [8.217, 6.698, 20.13], [1.319, 3.929, 20.083], [10.11, 8.07, 21.942], [6.61, 8.068, 21.938], [6.578, 7.885, 19.798], [10.111, 6.817, 23.527], [4.86, 5.665, 23.944], [4.862, 6.684, 20.142], [10.111, 2.82, 21.941], [8.41, 3.906, 20.316], [3.111, 6.812, 23.518], [3.11, 8.064, 21.934], [10.112, 1.563, 23.523], [6.612, 0.096, 22.131], [6.611, 1.561, 23.526], [3.079, 2.404, 19.845], [8.327, 1.47, 19.62], [8.362, 0.413, 23.949], [1.36, 9.478, 22.42], [3.111, 1.562, 23.527], [9.901, 7.944, 19.901], [4.873, 1.385, 19.832], [8.36, 8.109, 23.894], [3.285, 8.008, 19.754], [4.86, 8.106, 23.892], [8.362, 2.855, 23.896], [4.86, 4.224, 22.424], [6.611, 5.343, 22.133], [8.361, 4.23, 22.426], [8.29, 5.808, 16.752], [3.079, 9.969, 19.278], [10.333, 1.367, 17.788], [1.362, 8.107, 23.893], [4.862, 9.478, 22.42], [4.774, 3.874, 20.314], [8.369, 0.004, 18.179], [1.362, 5.666, 23.95], [1.244, 1.321, 20.006], [6.605, 2.816, 21.946], [4.333, 8.374, 17.894], [4.642, 5.686, 16.718], [4.55, 2.58, 16.319], [2.741, 6.3, 18.672], [3.695, 7.484, 16.057], [1.72, 8.739, 17.083], [6.453, 6.095, 16.356], [3.322, 4.768, 10.692], [5.871, 7.579, 15.444], [0.615, 5.96, 16.34], [9.493, 5.538, 15.476], [0.649, 7.743, 16.091], [2.442, 1.51, 15.541], [10.29, 2.794, 16.685], [6.017, 9.217, 14.748], [7.653, 3.504, 14.627], [6.668, 4.914, 15.025], [4.917, 8.981, 13.374], [9.879, 3.83, 18.148], [6.921, 6.092, 13.217], [6.568, 4.043, 18.45]]}, "structure_after_r2SCAN": {"cell_angstrom": [10.5, 10.5, 29.0], "elements": "O O Si O Si Si Si O O O O Si O O O O O O O Si O Si O Si O Si Si O O Si O Si O O O O O Si O O Si O Si Si O O Si O O O O Si Si O O O Si O Si O O O O O O O O Si O Si Si O Hf O O Hf O Hf O O Hf O Hf O O O O O Hf Hf O O Hf O O O O Hf O O Hf O O O O O O O Hf Hf O O O O Hf O Hf O Hf Hf O O Hf Hf Hf O O Hf O O Hf O Hf O O O O Hf O Hf O O O O O O O Gd O Al O O O Al Al O Al Al Al O O O Gd O", "tags": "01110001101101101001010101101101101111000100010111111011000110001001110122111111122221211221121121211211112212212122222112221121222221112211212111111111111111111111", "positions_angstrom": [[1.367, 3.552, 9.076], [8.779, 5.768, 13.876], [6.928, 4.772, 9.58], [5.0, 3.145, 11.78], [2.68, 0.043, 7.281], [1.785, 3.06, 7.579], [7.221, 2.867, 5.964], [10.008, 9.497, 14.142], [6.465, 9.027, 11.347], [1.906, 1.447, 7.512], [3.9, 8.482, 10.782], [0.885, 8.823, 13.544], [5.672, 4.278, 8.668], [0.806, 0.595, 11.191], [4.655, 5.632, 12.904], [3.459, 10.0, 8.627], [3.141, 2.135, 10.402], [0.466, 3.497, 6.654], [2.461, 7.602, 8.606], [2.631, 2.158, 16.738], [6.526, 1.433, 5.563], [2.059, 1.009, 13.93], [8.234, 2.994, 7.317], [7.505, 10.054, 10.605], [9.153, 5.465, 6.587], [4.691, 4.765, 11.589], [5.534, 1.25, 16.181], [6.089, 9.77, 6.797], [4.68, 0.368, 11.568], [4.904, 9.287, 11.796], [8.081, 5.749, 8.905], [0.121, 9.651, 10.882], [9.388, 2.215, 11.57], [5.876, 3.805, 6.177], [9.218, 7.749, 15.855], [3.222, 1.77, 13.114], [6.091, 5.438, 10.856], [2.275, 3.521, 10.417], [10.291, 7.312, 7.9], [7.688, 7.738, 7.375], [4.943, 3.433, 7.488], [6.133, 0.977, 17.73], [8.811, 6.591, 7.708], [9.366, 3.856, 6.434], [3.839, 0.305, 6.133], [0.649, 8.541, 11.962], [5.399, 0.698, 6.529], [1.22, 3.318, 11.618], [7.396, 3.16, 12.826], [9.012, 9.683, 11.027], [2.072, 9.922, 13.627], [0.376, 1.976, 11.958], [7.832, 2.509, 11.442], [5.242, 8.067, 8.587], [7.69, 3.513, 10.19], [0.629, 1.682, 13.535], [3.756, 8.474, 9.158], [8.5, 3.417, 5.045], [6.584, 8.789, 7.964], [1.323, 7.57, 14.498], [7.416, 8.713, 14.107], [1.533, 9.385, 6.984], [3.312, 3.668, 7.278], [7.314, 9.8, 9.013], [5.085, 10.154, 15.906], [0.505, 9.265, 9.377], [5.182, 1.82, 7.72], [8.714, 9.035, 15.03], [7.18, 1.077, 11.02], [4.053, 1.826, 11.716], [1.046, 8.33, 8.163], [8.198, -0.369, 16.112], [8.0, 8.974, 22.283], [4.502, -0.09, 23.811], [6.409, 8.929, 18.219], [0.978, 9.908, 18.329], [0.936, 8.331, 20.073], [4.446, 4.843, 18.577], [9.634, 8.956, 18.342], [4.698, 8.79, 20.178], [9.76, 2.115, 19.681], [9.747, 4.842, 22.002], [0.996, 3.723, 22.287], [2.75, -0.414, 21.999], [2.748, 4.833, 21.993], [1.141, 3.026, 16.626], [9.75, -0.409, 21.991], [6.592, 1.801, 15.164], [0.968, 4.604, 18.094], [6.25, 6.309, 23.384], [0.998, -0.092, 23.812], [10.038, 5.821, 18.86], [4.572, 9.866, 18.304], [0.995, 2.35, 23.762], [8.996, 3.303, 15.382], [2.496, 0.949, 17.868], [4.495, 2.352, 23.766], [7.988, 4.871, 18.615], [2.748, 2.308, 21.805], [7.948, 8.782, 20.194], [6.214, 2.159, 19.656], [7.997, 5.162, 23.818], [2.909, 3.336, 18.122], [6.189, 6.079, 18.14], [7.879, 6.284, 20.012], [0.979, 3.476, 19.97], [9.748, 7.565, 21.805], [6.249, 7.563, 21.801], [6.229, 7.46, 19.681], [9.75, 6.312, 23.39], [4.499, 5.16, 23.807], [4.509, 6.266, 19.999], [9.75, 2.315, 21.804], [8.067, 3.46, 20.2], [2.75, 6.307, 23.38], [2.749, 7.559, 21.796], [9.75, 1.058, 23.385], [6.251, -0.41, 21.994], [6.25, 1.056, 23.389], [2.726, 1.984, 19.734], [7.997, 1.036, 19.538], [8.0, -0.092, 23.811], [0.999, 8.973, 22.283], [2.749, 1.056, 23.39], [9.562, 7.524, 19.778], [4.525, 0.974, 19.69], [7.998, 7.604, 23.757], [2.93, 7.59, 19.606], [4.498, 7.601, 23.755], [8.001, 2.35, 23.759], [4.498, 3.718, 22.286], [6.25, 4.838, 21.995], [7.999, 3.725, 22.289], [8.023, 5.47, 16.709], [2.741, 9.556, 19.154], [9.971, 0.982, 17.668], [1.001, 7.602, 23.756], [4.5, 8.972, 22.283], [4.421, 3.437, 20.184], [8.021, -0.399, 18.093], [1.001, 5.161, 23.813], [0.883, 0.887, 19.908], [6.244, 2.311, 21.808], [4.0, 7.98, 17.771], [4.369, 5.29, 16.602], [4.25, 2.222, 16.347], [2.414, 5.892, 18.541], [3.412, 7.082, 15.891], [1.407, 8.364, 17.038], [6.177, 5.745, 16.292], [3.31, 4.76, 10.664], [5.637, 7.288, 15.417], [0.328, 5.598, 16.273], [9.217, 5.175, 15.419], [0.375, 7.372, 16.021], [2.198, 1.157, 15.495], [9.948, 2.432, 16.592], [5.798, 8.942, 14.762], [7.342, 3.231, 14.538], [6.467, 4.71, 14.883], [4.792, 8.824, 13.335], [9.539, 3.439, 18.058], [6.815, 6.299, 13.283], [6.242, 3.645, 18.359]]}, "run_times": ["melt and quench of 2 cells with the learned potential PET-MAD, 64 runs (164 atoms): 2,095 to 5,584 s each on 4 vCPUs (AMD EPYC, Intel Xeon).", "r²SCAN relaxation in VASP, 128 runs (164 atoms): 663 to 18,390 s each on 16 vCPUs (AMD EPYC, Intel Xeon).", "HSE06 single point in VASP, 4 runs (164 atoms): 1,049 to 1,639 s each on 16 vCPUs (AMD EPYC, Intel Xeon)."]}